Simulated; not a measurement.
{"formula": "PdF3", "space_group": "R-3c", "property": "core-level shift in X-ray photoemission", "of": {"line": "F 1s", "reference": "LiF, in space group 225"}, "method": {"name": "r²SCAN without spin–orbit coupling, with a core electron lifted to the Fermi level on one atom in a supercell of 64 atoms, and the valence electrons relaxed (ΔSCF). Our own script subtracts the reference crystal's result", "program": "VASP 6.6.1, with our DFT code and pydefect 0.10.1 for a charged supercell's images", "known_error": "We have set no line of F against a measurement. Counted from the valence band's top, O's line in four ionic oxides came out 1.1 to 1.4 eV too high in our tests, and any such error in the reference's line makes this shift too low."}, "notes": ["The reference is counted from its valence band's top, so the shift is higher than it would be from its Fermi level, by up to its gap. The reference's hole is corrected for its periodic images, and that is subtracted with it.", "A positive shift is a higher binding energy than the reference's. The initial-state part is from the level's depth in the ground state, and the screening part is positive where the hole is screened less well than in the reference. Satellites, vibrations and surfaces are left out.", "The level's depth is from the crystal's own cell, and the screening part from two runs of the supercell with the same settings, with the hole and without. There the hole's atom is a species of its own, and the others may have softer PAW files.", "The reference was calculated at its measured structure.", "The remaining notes are on the crystal's structure and ground state.", "A real form can lie above another if it is made at high pressure or temperature. DFT can also misrank two forms, as r²SCAN puts rutile above anatase, and hcp Co above bcc.", "Without a U, r²SCAN can turn an insulating oxide or halide with moments into a metal.", "r²SCAN can give a metal moments that are too large, or that the real one lacks, and can choose the wrong order."], "caution": "Some of these results are doubtful; see the notes after them.", "values": {"binding_energy_shift_eV": 0.87, "initial_state_part_eV": 3.89, "screening_part_eV": -3.03, "counted_from": "the Fermi level", "reference_counted_from": "the valence band's top"}, "structure": {"cell": {"a": 5.033, "c": 14.111}, "sites": [["Pd", "6b", 0, 0, 0], ["F", "18e", 0.3509, 0, 0.25]], "relaxed_in": "r²SCAN", "starting_structure": "a calculated one from the Materials Project"}, "ground_state": {"method": "r²SCAN", "program": "our DFT code", "energy_above_hull_meV_per_atom": 20, "magnetic_order": "ferromagnetic"}, "notes_on_the_results": {"notes": ["Only the shift is given, since we have no measured line of the reference to set a scale.", "The spins were started in the crystal's ferromagnetic order. The reference, LiF, is calculated with no moments allowed, so any shift includes what the moments themselves do. With the hole, the moments of other atoms changed markedly, which they may have no time to do in photoemission, so the energy may be too low.", "A magnetic oxide or halide that has no gap here may be a false metal, whose orbitals can rearrange throughout the supercell once the hole lowers the symmetry, and so make the hole too cheap. A cell of 32 atoms gives the same cost within 0.2 eV, which shows no sign of such a rearrangement. It doesn't tell whether the real crystal has a gap.", "The line of LiF is counted from r²SCAN's valence top, which usually lies too high in a salt. A metal has no such error to cancel that, so its energy here may be too low by 1 eV or more.", "The remaining notes are on the crystal's structure and ground state.", "The crystal lies 20 meV per atom above another structure of this formula, one from our own calculations in space group R-3.", "The gap depends on the magnetic order: on the k-points of the final runs in r²SCAN, an order with opposed spins at +9.2 meV per Pd has a gap of about 0.5 eV, where the given order has none.", "The Pd ions lie on a symmetry axis and, by a rough count from the net moment, may have their d level partly filled, and no run started from a Jahn–Teller distortion that alternates from ion to ion. So r²SCAN could have missed a gap that needs such a distortion, or an order of the orbitals or charges."]}, "run_times": {"this_property": ["Our DFT code, r²SCAN DFPT permittivity and Born charges with their ground state (2 atoms, 8×8×8 k-mesh, 8×8×8 k-mesh for the density and further k-points of its own for the field's response): 19 s on 4 vCPUs (Intel Xeon).", "pydefect, image-charge correction: 2 s on 4 vCPUs (AMD EPYC).", "Its runs, timed or not, include those on its reference."]}}